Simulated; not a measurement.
{"material": "amorphous SiO₂/largely crystalline HfO₂ with an oxide layer of 75% Ga and 25% Y", "family": "dipole layers between amorphous silica and largely crystalline hafnia", "design": {"dopant": "Ga", "codopant": "Y", "share": 25}, "added_cations_1e14_per_cm2": {"Ga": 5.44, "Y": 1.81}, "method": "Learned potentials made this structure. NEP89 quenched the two films, and PET-MAD relaxed them, and then, with every mass set to 25 u, melted the middle of the stack at 5000 K, held it at 3200 K for 4.5 ps, cooled it to 1400 K in 9 ps and then to 100 K, and relaxed it. r²SCAN at 500 eV (PAW, Γ point, dipole correction) then relaxed it for up to 12 steps, towards 0.12 eV/Å. Atoms tagged 0 stayed where the potentials put them, and those tagged 2 moved as one body. The undoped stacks' and crystalline oxides' values were calculated beforehand in the DFT code, with the same PAW files. A threshold shift is the vacuum step of a blank, which is the same stack with a layer of HfO₂, less this stack's.", "check_against_measurements": "This method missed its check: for six elements, differences between mean shifts were 0.32 V off, where 0.25 was allowed and predicting no change gives 0.44. That supports a large change's direction, and not its size. The other quantities are unchecked. No measured shift was compared for Ga. Measured with Y alone, in other stacks: −0.14 V for 0.1 nm of its oxide, and −0.22 V for 0.7 nm (Zheng et al., IEEE Transactions on Electron Devices, 2022).", "limits": "There is no silicon channel, gate metal or fixed charge, and the layer was put at the interface by hand. The potentials have no explicit long-range electrostatics. PET-MAD's energies favour large dipoles more than r²SCAN's do, so it probably exaggerates differences between layers. The slab's free faces can set its gap. The melt's height is fixed by an assumed volume for each oxide, which the added thickness mostly repeats.", "note": "This is one small glass. Its step scatters from glass to glass by 0.6 to 1.2 V, depending on the layer, so only the mean of many is a prediction. A state's shares are as the DFT code divides it among the atoms, and another division would give other shares.", "zero_of_the_shifts": "The blank only adds HfO₂ to HfO₂, which should shift nothing, yet its vacuum step lies 0.26 ± 0.05 V from that of the stack with no layer, for an unknown cause. So the zero of these shifts is unsure by about that much, and those from the blank were mostly more negative than the measured ones. This layer's mean shift is negative from the blank and positive from the stack with no layer, so the calculation doesn't show which way it moves a threshold.", "threshold_shift_of_all_cells_V": {"mean": -0.03, "standard_error": 0.063, "cells": 128, "mean_from_the_stack_with_no_layer": 0.234}, "r2SCAN": {"vacuum_step_hafnia_less_silica_eV": -0.943, "slab_gap_eV": 3.839, "highest_filled_state_shares": {"O": 0.95, "Si": 0.0, "Hf": 0.04, "Y": 0.0, "Ga": 0.0}, "lowest_empty_state_shares": {"O": 0.57, "Si": 0.04, "Hf": 0.09, "Y": 0.03, "Ga": 0.26}, "threshold_shift_V": -0.159, "largest_force_left_eV_per_angstrom": 0.102, "dopants": {"Ga": {"effective_coordination_number": 4.08, "oxygen_bond_angstrom": 1.878, "share_of_its_oxygens_on_Si": 0.4, "share_of_its_oxygens_on_Hf": 0.55}, "Y": {"effective_coordination_number": 5.0, "oxygen_bond_angstrom": 2.231, "share_of_its_oxygens_on_Si": 0.5, "share_of_its_oxygens_on_Hf": 0.4}}, "Si_O_Si_bridges": 42, "oxygens_on_one_Si": 12, "O_O_bonds": 0}, "structure_from_the_learned_potentials": {"cell_angstrom": [10.5, 10.5, 28.0], "elements": "O Si O Si O O Si Si O Si O Si O O O O Si O O O O Si Si O O O Si O O O O O Si O O O O Si O O O O Si O O Si Si Si O O O Si O O Si O O O O O O Si Si O O O O O Si Si Si Si O O O O O Hf O Hf O Hf O O O O Hf O O O Hf O O O Hf Hf O O O O O Hf O O O Hf O O O O O Hf Hf Hf Hf Hf Hf O O Hf O O O O Hf Hf O Hf O O Hf O Hf O O O O Hf Hf Hf O O O O Y O O O Ga O Ga O Y O O Ga O Ga O O Ga O O Ga", "tags": "11000111100000111010100001100110101010001001010000001100100111111111110012121112111122121221121111122122122212211212212221221212222211112212121111111111111111111111", "positions_angstrom": [[2.826, 9.146, 13.034], [7.553, 2.829, 10.876], [5.775, 4.204, 5.312], [0.482, 7.724, 5.955], [7.397, 4.171, 7.321], [2.659, 3.458, 9.667], [5.727, 9.343, 10.732], [1.657, 1.935, 15.448], [6.402, 3.296, 11.862], [7.151, 4.893, 5.875], [1.87, 5.605, 8.19], [2.647, 4.184, 8.201], [4.549, 8.046, 6.213], [10.038, 4.964, 7.186], [7.21, 5.503, 10.014], [9.031, 3.577, 10.569], [5.801, 6.301, 9.748], [0.224, 9.252, 5.41], [5.824, 7.727, 10.576], [6.677, 8.81, 7.326], [6.312, 9.707, 12.216], [1.114, 0.074, 5.863], [10.056, 5.0, 5.555], [2.691, 8.866, 8.116], [0.391, 0.531, 7.231], [4.23, 0.379, 16.735], [2.394, 2.091, 10.54], [0.072, 7.45, 7.53], [1.223, 1.496, 5.082], [10.028, 5.943, 9.629], [8.894, 7.705, 14.028], [8.544, 4.627, 5.051], [2.766, 9.671, 9.569], [0.797, 4.043, 5.075], [0.887, 2.245, 11.269], [3.434, 2.932, 5.366], [6.757, 10.027, 9.683], [5.918, 7.465, 6.844], [4.088, 4.281, 7.465], [10.306, 6.548, 5.073], [2.752, 6.695, 11.908], [8.363, 1.619, 7.416], [0.286, 5.98, 8.211], [6.91, 2.535, 9.408], [2.669, 10.062, 5.916], [8.565, 6.406, 10.146], [9.507, 0.617, 8.039], [7.537, 9.067, 8.671], [5.611, 6.534, 8.136], [2.092, 7.518, 5.903], [8.942, 9.605, 8.143], [4.738, 3.371, 6.269], [8.474, 1.556, 11.573], [9.926, 1.216, 9.464], [7.131, 2.637, 7.806], [1.788, 3.089, 7.328], [8.748, 6.756, 11.716], [5.706, 2.26, 7.039], [6.842, 6.506, 5.907], [5.162, 6.571, 13.05], [2.337, 0.742, 9.58], [9.844, 2.138, 10.771], [4.114, 5.827, 12.099], [4.647, 5.495, 10.568], [3.566, 1.918, 11.631], [4.244, 9.706, 10.262], [9.853, 0.918, 17.315], [1.823, 8.81, 10.593], [2.05, 8.132, 12.052], [9.762, 6.802, 12.98], [1.808, 2.898, 5.691], [3.081, 8.616, 6.551], [1.663, 9.099, 15.475], [1.755, 8.984, 22.945], [8.684, 10.328, 19.314], [5.256, 8.982, 22.941], [9.203, 3.398, 15.685], [0.017, 6.083, 18.716], [8.922, 7.677, 18.422], [3.506, 2.584, 22.507], [1.769, 5.411, 19.382], [3.322, 1.156, 18.644], [5.51, 9.686, 14.61], [4.533, 3.844, 15.435], [3.508, 4.054, 21.117], [7.008, 4.052, 21.126], [5.234, 2.219, 16.16], [1.764, 6.541, 22.89], [1.047, 7.805, 18.05], [0.005, 4.057, 21.129], [7.005, 2.58, 22.512], [10.116, 5.355, 13.512], [5.886, 8.164, 18.48], [8.755, 6.54, 22.897], [3.46, 4.482, 18.708], [10.157, 9.457, 18.171], [1.545, 3.56, 15.082], [10.011, 5.996, 16.513], [7.398, 5.703, 17.111], [1.759, 3.732, 22.937], [7.01, 1.327, 20.926], [3.416, 9.878, 14.822], [3.514, 6.582, 20.931], [10.498, 1.331, 20.931], [6.99, 7.963, 15.861], [5.258, 5.171, 21.414], [0.003, 9.302, 21.132], [7.008, 6.58, 20.935], [3.119, 5.584, 17.128], [3.504, 9.302, 21.125], [8.754, 3.731, 22.945], [8.464, 4.027, 17.541], [0.299, 2.149, 18.79], [3.507, 7.833, 22.518], [2.277, 7.31, 16.47], [0.005, 7.835, 22.525], [8.756, 5.172, 21.421], [1.468, 0.127, 19.108], [5.257, 1.288, 22.877], [7.006, 7.832, 22.521], [3.504, 1.327, 20.926], [6.961, 0.25, 16.986], [7.008, 9.299, 21.127], [5.257, 6.538, 22.891], [5.732, 9.221, 16.852], [0.004, 2.584, 22.515], [4.314, 2.79, 17.92], [5.257, 10.416, 21.408], [0.008, 6.583, 20.94], [8.754, 8.983, 22.949], [1.754, 10.419, 21.414], [5.253, 3.73, 22.938], [6.864, 6.552, 18.862], [3.97, 8.277, 16.142], [9.605, 8.962, 16.32], [8.665, 5.302, 19.304], [1.754, 1.292, 22.882], [8.754, 10.42, 21.415], [7.223, 1.164, 18.754], [1.759, 5.173, 21.415], [8.336, 0.414, 14.406], [8.752, 1.289, 22.888], [0.02, 4.024, 18.014], [5.298, 5.25, 19.26], [10.302, 9.515, 14.389], [1.93, 6.127, 14.879], [8.091, 7.715, 9.351], [2.94, 1.334, 14.673], [8.612, 7.324, 16.483], [5.252, 0.454, 19.232], [4.783, 2.855, 12.606], [2.174, 2.801, 19.255], [6.61, 7.884, 13.724], [6.894, 2.737, 17.196], [3.728, 4.434, 12.923], [9.198, 1.528, 15.649], [5.611, 1.874, 14.028], [3.09, 4.704, 14.846], [0.35, 1.197, 14.782], [0.517, 7.888, 12.696], [6.652, 0.427, 13.667], [8.688, 2.579, 19.014], [1.798, 1.745, 17.039], [0.068, 4.757, 15.173]]}, "structure_after_r2SCAN": {"cell_angstrom": [10.5, 10.5, 28.0], "elements": "O Si O Si O O Si Si O Si O Si O O O O Si O O O O Si Si O O O Si O O O O O Si O O O O Si O O O O Si O O Si Si Si O O O Si O O Si O O O O O O Si Si O O O O O Si Si Si Si O O O O O Hf O Hf O Hf O O O O Hf O O O Hf O O O Hf Hf O O O O O Hf O O O Hf O O O O O Hf Hf Hf Hf Hf Hf O O Hf O O O O Hf Hf O Hf O O Hf O Hf O O O O Hf Hf Hf O O O O Y O O O Ga O Ga O Y O O Ga O Ga O O Ga O O Ga", "tags": "11000111100000111010100001100110101010001001010000001100100111111111110012121112111122121221121111122122122212211212212221221212222211112212121111111111111111111111", "positions_angstrom": [[2.623, 9.017, 12.904], [7.536, 2.823, 10.875], [5.775, 4.204, 5.312], [0.482, 7.724, 5.955], [7.397, 4.171, 7.321], [2.634, 3.444, 9.654], [5.646, 9.274, 10.688], [1.348, 1.86, 15.252], [6.366, 3.287, 11.848], [7.151, 4.893, 5.875], [1.87, 5.605, 8.19], [2.647, 4.184, 8.201], [4.549, 8.046, 6.213], [10.038, 4.964, 7.186], [7.158, 5.442, 9.929], [9.009, 3.587, 10.552], [5.754, 6.256, 9.728], [0.224, 9.252, 5.41], [5.8, 7.659, 10.584], [6.677, 8.81, 7.326], [6.199, 9.638, 12.169], [1.114, 0.074, 5.863], [10.056, 5.0, 5.555], [2.691, 8.866, 8.116], [0.391, 0.531, 7.231], [3.854, 0.304, 16.553], [2.368, 2.064, 10.509], [0.072, 7.45, 7.53], [1.223, 1.496, 5.082], [9.999, 5.938, 9.614], [8.682, 7.525, 13.982], [8.544, 4.627, 5.051], [2.678, 9.646, 9.562], [0.797, 4.043, 5.075], [0.874, 2.24, 11.256], [3.434, 2.932, 5.366], [6.692, 9.984, 9.67], [5.918, 7.465, 6.844], [4.088, 4.281, 7.465], [10.306, 6.548, 5.073], [2.535, 6.601, 11.675], [8.363, 1.619, 7.416], [0.286, 5.98, 8.211], [6.901, 2.519, 9.402], [2.669, 10.062, 5.916], [8.503, 6.354, 10.082], [9.507, 0.617, 8.039], [7.537, 9.067, 8.671], [5.611, 6.534, 8.136], [2.092, 7.518, 5.903], [8.942, 9.605, 8.143], [4.738, 3.371, 6.269], [8.47, 1.559, 11.545], [9.926, 1.225, 9.454], [7.131, 2.637, 7.806], [1.788, 3.089, 7.328], [8.573, 6.667, 11.658], [5.706, 2.26, 7.039], [6.842, 6.506, 5.907], [4.883, 6.507, 12.968], [2.289, 0.723, 9.547], [9.83, 2.154, 10.757], [3.899, 5.765, 11.955], [4.555, 5.454, 10.468], [3.572, 1.839, 11.546], [4.148, 9.602, 10.263], [9.5, 0.823, 17.147], [1.643, 8.793, 10.499], [1.832, 8.028, 11.927], [9.58, 6.666, 12.917], [1.808, 2.898, 5.691], [3.081, 8.616, 6.551], [1.359, 9.017, 15.301], [1.381, 8.861, 22.72], [8.287, 10.212, 19.08], [4.881, 8.859, 22.716], [8.77, 3.257, 15.502], [-0.321, 5.987, 18.489], [8.608, 7.571, 18.23], [3.132, 2.462, 22.282], [1.389, 5.279, 19.173], [2.936, 1.047, 18.432], [5.18, 9.581, 14.473], [4.185, 3.717, 15.238], [3.134, 3.931, 20.892], [6.633, 3.93, 20.9], [4.912, 2.124, 16.051], [1.39, 6.418, 22.665], [0.717, 7.686, 17.855], [-0.369, 3.934, 20.904], [6.631, 2.457, 22.287], [9.928, 5.203, 13.398], [5.619, 8.107, 18.323], [8.381, 6.417, 22.672], [3.093, 4.38, 18.521], [9.833, 9.342, 18.008], [1.225, 3.496, 14.918], [9.754, 5.916, 16.287], [7.104, 5.644, 16.868], [1.385, 3.61, 22.712], [6.635, 1.205, 20.701], [3.1, 9.807, 14.69], [3.14, 6.46, 20.706], [10.124, 1.208, 20.706], [6.702, 7.966, 15.733], [4.884, 5.049, 21.188], [-0.371, 9.18, 20.907], [6.634, 6.458, 20.71], [2.768, 5.491, 16.965], [3.13, 9.18, 20.9], [8.379, 3.609, 22.72], [8.082, 3.928, 17.38], [-0.068, 2.061, 18.608], [3.133, 7.711, 22.293], [1.997, 7.212, 16.27], [-0.369, 7.713, 22.3], [8.381, 5.05, 21.196], [1.094, 0.002, 18.899], [4.883, 1.166, 22.652], [6.632, 7.71, 22.296], [3.13, 1.205, 20.701], [6.51, 0.362, 16.683], [6.634, 9.177, 20.902], [4.883, 6.416, 22.666], [5.391, 9.186, 16.726], [-0.37, 2.462, 22.29], [3.916, 2.688, 17.752], [4.882, 10.293, 21.183], [-0.367, 6.46, 20.715], [8.379, 8.861, 22.724], [1.38, 10.297, 21.189], [4.879, 3.608, 22.713], [6.514, 6.446, 18.639], [3.672, 8.229, 16.064], [9.306, 8.888, 16.153], [8.299, 5.198, 19.085], [1.38, 1.17, 22.657], [8.38, 10.297, 21.19], [6.872, 1.097, 18.568], [1.384, 5.05, 21.19], [8.072, 0.247, 14.26], [8.378, 1.167, 22.663], [-0.348, 3.908, 17.762], [4.945, 5.158, 19.034], [10.017, 9.426, 14.23], [1.87, 6.168, 14.586], [8.062, 7.689, 9.314], [2.612, 1.246, 14.459], [8.326, 7.24, 16.278], [4.901, 0.308, 18.986], [4.712, 2.846, 12.539], [1.787, 2.688, 19.078], [6.37, 7.788, 13.605], [6.454, 2.765, 17.189], [3.523, 4.345, 12.716], [8.88, 1.39, 15.483], [5.429, 1.82, 13.958], [2.796, 4.621, 14.598], [0.029, 1.132, 14.598], [0.303, 7.77, 12.578], [6.364, 0.308, 13.648], [8.348, 2.482, 18.861], [1.458, 1.646, 16.84], [-0.354, 4.524, 15.068]]}, "run_times": ["melt and quench of 2 cells with the learned potential PET-MAD, 64 runs (164 atoms): 2,656 to 9,174 s each on 4 vCPUs (AMD EPYC, Intel Xeon).", "r²SCAN relaxation, 128 runs (164 atoms): 116 to 869 s each on 16 vCPUs (AMD EPYC, Intel Xeon).", "HSE06 single point, 4 runs (164 atoms): 796 to 1,583 s each on 16 vCPUs (Intel Xeon)."]}